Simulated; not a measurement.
{"formula": "V2W2Mo3", "space_group": "C2/m", "property": "electric field gradients and quadrupole couplings", "method": {"name": "r²SCAN", "program": "dft", "known_error": "In our tests on 74 crystals, 83 quadrupole couplings of various elements lay typically 10% from the measured ones, and within 25% four times in five, though small ones can be far off."}, "notes": ["The gradients are for atoms at rest. Vzz is the tensor's principal value of largest size. A coupling is the size of eQVzz/h, for the isotope's tabulated quadrupole moment Q (Stone, IAEA, INDC(NDS)-0833, 2021). A site's number counts its element's sites in the structure's order.", "Spin–orbit coupling is left out, which can move the gradients at and beside W. In our tests it moved some heavy elements' by next to nothing, and Bi's in Bi₂Se₃ by over half.", "We haven't compared a gradient at W with measurement, so the known error doesn't cover it."], "caution": "Some of these results are doubtful; see the notes after them.", "values": {"sites": {"V": {"Vzz_1e21_V_per_m2": -0.31, "asymmetry": 0.66, "Vzz_axis": "at 37° to its shortest bond (to W)", "isotope": "51V", "quadrupole_coupling_size_MHz": 0.389, "highest_NQR_line_MHz": 0.079}, "W": {"Vzz_1e21_V_per_m2": 1.39, "asymmetry": 0.29}, "Mo1": {"Vzz_1e21_V_per_m2": -2.21, "asymmetry": 0.63, "isotope": "95Mo", "quadrupole_coupling_size_MHz": 1.17, "highest_NQR_line_MHz": 0.33}, "Mo2": {"Vzz_1e21_V_per_m2": -1.4, "asymmetry": 0.7, "isotope": "95Mo", "quadrupole_coupling_size_MHz": 0.744, "highest_NQR_line_MHz": 0.207}}}, "structure": {"cell": {"a": 9.847, "b": 3.107, "c": 6.919, "beta": 97.68}, "sites": [["V", "4i", 0.1433, 0, 0.4288], ["W", "4i", 0.4284, 0, 0.2915], ["Mo", "2a", 0, 0, 0], ["Mo", "4i", 0.286, 0, 0.8531]], "relaxed_in": "r²SCAN", "starting_structure": "a calculated one from the Alexandria database"}, "ground_state": {"method": "r²SCAN", "program": "dft", "energy_above_hull_meV_per_atom": 26, "magnetic_order": "none"}, "notes_on_the_results": {"notes": ["By Löwdin's projections, V's d orbitals hold 3.93 electrons, and dxy + dx²−y² − (dxz + dyz)/2 − dz² is −0.02, with z along the axis of Vzz. These counts move charge from anions to cations, so they compare only between sites with like neighbours, and to about 0.03 electron. A positive imbalance makes Vzz more positive, but uneven p orbitals, which aren't counted, often outweigh it.", "At W, Mo1 and Mo2, a coarser mesh of k-points may change the gradient by up to a quarter, or by 0.04 × 10²¹ V/m² where it is small.", "The remaining notes are on the crystal's structure and ground state.", "Another structure of this formula, one from Alexandria in space group C2/m too but with its atoms arranged differently, lies 13 meV per atom below the crystal."]}, "run_times": {"this_property": ["r²SCAN single point with electric field gradients, 2 runs (7 atoms): 31 s (4,056 k-points) and 32 s (1,920 k-points) on 16 vCPUs.", "r²SCAN single point (7 atoms, 960 k-points): 20 s on 16 vCPUs (Intel Xeon).", "Together these used 22 vCPU-minutes."]}}